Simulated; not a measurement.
{"material": "amorphous SiO₂/largely crystalline HfO₂ with an oxide layer of 75% Ba and 25% Y", "family": "dipole layers between amorphous silica and largely crystalline hafnia", "design": {"dopant": "Ba", "codopant": "Y", "share": 25}, "added_cations_1e14_per_cm2": {"Ba": 5.44, "Y": 1.81}, "method": "Learned potentials made this structure. NEP89 quenched the two films, and PET-MAD relaxed them, and then, with every mass set to 25 u, melted the middle of the stack at 5000 K, held it at 3200 K for 4.5 ps, cooled it to 1400 K in 9 ps and then to 100 K, and relaxed it. r²SCAN at 500 eV (PAW, Γ point, dipole correction) then relaxed it for up to 12 steps, towards 0.12 eV/Å. Atoms tagged 0 stayed where the potentials put them, and those tagged 2 moved as one body. The undoped stacks' and crystalline oxides' values were calculated beforehand in the DFT code, with the same PAW files. A threshold shift is the vacuum step of a blank, which is the same stack with a layer of HfO₂, less this stack's.", "check_against_measurements": "This method missed its check: for six elements, differences between mean shifts were 0.32 V off, where 0.25 was allowed and predicting no change gives 0.44. That supports a large change's direction, and not its size. The other quantities are unchecked. No measured shift was compared for Ba. Measured with Y alone, in other stacks: −0.14 V for 0.1 nm of its oxide, and −0.22 V for 0.7 nm (Zheng et al., IEEE Transactions on Electron Devices, 2022).", "limits": "There is no silicon channel, gate metal or fixed charge, and the layer was put at the interface by hand. The potentials have no explicit long-range electrostatics. PET-MAD's energies favour large dipoles more than r²SCAN's do, so it probably exaggerates differences between layers. The slab's free faces can set its gap. The melt's height is fixed by an assumed volume for each oxide, which the added thickness mostly repeats.", "note": "This is one small glass. Its step scatters from glass to glass by 0.6 to 1.2 V, depending on the layer, so only the mean of many is a prediction. A state's shares are as the DFT code divides it among the atoms, and another division would give other shares.", "zero_of_the_shifts": "The blank only adds HfO₂ to HfO₂, which should shift nothing, yet its vacuum step lies 0.26 ± 0.05 V from that of the stack with no layer, for an unknown cause. So the zero of these shifts is unsure by about that much, and those from the blank were mostly more negative than the measured ones.", "threshold_shift_of_all_cells_V": {"mean": -1.22, "standard_error": 0.086, "cells": 128, "mean_from_the_stack_with_no_layer": -0.955}, "r2SCAN": {"vacuum_step_hafnia_less_silica_eV": -0.441, "slab_gap_eV": 2.932, "highest_filled_state_shares": {"O": 0.94, "Si": 0.0, "Hf": 0.05, "Y": 0.0, "Ba": 0.01}, "lowest_empty_state_shares": {"O": 0.55, "Si": 0.44, "Hf": 0.0, "Y": 0.0, "Ba": 0.01}, "threshold_shift_V": -0.85, "largest_force_left_eV_per_angstrom": 0.068, "dopants": {"Ba": {"effective_coordination_number": 5.04, "oxygen_bond_angstrom": 2.667, "share_of_its_oxygens_on_Si": 0.58, "share_of_its_oxygens_on_Hf": 0.42}, "Y": {"effective_coordination_number": 5.01, "oxygen_bond_angstrom": 2.259, "share_of_its_oxygens_on_Si": 0.55, "share_of_its_oxygens_on_Hf": 0.36}}, "Si_O_Si_bridges": 41, "oxygens_on_one_Si": 13, "O_O_bonds": 0}, "structure_from_the_learned_potentials": {"cell_angstrom": [10.5, 10.5, 30.0], "elements": "O Si O Si O O O Si Si Si Si O O O O O O O Si O O O O O O O O Si Si O O O Si Si Si Si O O O O O Si O Si Si O O Si O O O Si Si Si O O Si O O O O O O O O O O Si Si O O Si O O O Hf Hf O O O O Hf Hf O O Hf O O O Hf Hf O Hf O O O O O O Hf Hf Hf O Hf Hf O O O O O O O O O Hf Hf Hf O O O O Hf Hf O O O Hf O O Hf O Hf Hf O Hf O O O O Hf O O O O O Y O Ba O O Ba Ba O Ba Ba O Y Ba O O O", "tags": "00011100100010000111001100100010110000110000111000011111110011111011111012211122112222122111112111222211121111111112222122222211112121212212222211111111111111111", "positions_angstrom": [[5.39, 8.342, 6.007], [2.246, 3.444, 6.091], [2.34, 6.485, 8.075], [1.674, 8.87, 11.925], [9.068, 5.482, 10.759], [5.484, 10.33, 12.001], [1.194, 2.421, 5.373], [0.856, 8.887, 6.589], [7.676, 4.845, 10.26], [4.861, 2.137, 6.705], [2.404, 6.354, 6.446], [0.125, 1.775, 7.698], [9.111, 0.24, 10.568], [1.341, 10.381, 6.152], [5.27, 7.155, 8.323], [6.27, 3.005, 6.717], [5.158, 4.375, 8.566], [4.995, 2.313, 10.934], [0.057, 0.972, 10.972], [8.358, 5.131, 15.91], [3.773, 2.955, 5.798], [7.704, 4.504, 8.601], [8.56, 3.476, 13.644], [4.526, 5.492, 12.708], [3.962, 6.274, 6.077], [1.108, 8.76, 8.187], [2.016, 8.14, 10.492], [6.443, 4.4, 7.57], [5.823, 9.786, 6.621], [7.312, 9.922, 6.032], [6.787, 1.326, 9.399], [1.628, 7.661, 5.851], [6.871, 5.454, 15.343], [5.906, 6.19, 12.501], [0.986, 2.712, 8.678], [5.941, 8.342, 9.178], [6.418, 5.698, 6.578], [5.719, 9.681, 8.249], [1.004, 10.39, 11.708], [0.679, 8.22, 12.978], [4.353, 1.982, 8.257], [0.433, 1.247, 6.195], [5.031, 0.62, 6.147], [8.786, 10.09, 6.584], [8.367, 2.669, 12.302], [4.808, 8.409, 10.347], [3.238, 9.046, 12.476], [1.553, 7.498, 9.088], [9.752, 8.802, 6.321], [9.444, 0.815, 5.733], [1.853, 4.984, 5.756], [1.522, 3.786, 15.981], [0.124, 5.21, 10.296], [4.742, 8.887, 11.881], [9.883, 2.087, 11.96], [0.664, 2.517, 15.527], [5.552, 1.439, 12.286], [4.703, 1.89, 13.524], [0.121, 3.906, 9.326], [8.699, 10.322, 8.2], [7.308, 8.974, 9.914], [6.586, 5.845, 10.987], [5.762, 7.858, 12.654], [0.293, 6.572, 9.449], [1.142, 1.694, 9.968], [2.088, 3.343, 7.69], [1.0, 5.034, 11.598], [7.856, 0.023, 9.523], [5.457, 2.401, 9.378], [7.666, 3.412, 11.017], [7.206, 1.499, 12.495], [5.295, 6.881, 6.721], [3.634, 9.187, 18.801], [7.852, 0.54, 24.623], [7.524, 9.29, 22.809], [4.803, 5.788, 20.466], [7.31, 0.886, 19.225], [5.812, 2.289, 18.948], [10.293, 0.545, 24.572], [4.996, 9.296, 22.613], [3.679, 7.524, 20.642], [4.621, 2.335, 20.549], [1.162, 4.04, 23.098], [2.601, 4.038, 24.625], [5.042, 7.544, 24.571], [8.998, 5.79, 24.198], [0.607, 4.075, 20.787], [7.852, 4.04, 24.627], [2.275, 2.29, 22.81], [10.146, 2.082, 20.501], [7.213, 3.908, 19.011], [6.118, 7.492, 20.891], [2.065, 3.921, 19.299], [0.909, 0.511, 21.047], [2.602, 0.539, 24.624], [6.39, 9.672, 18.804], [5.834, 4.259, 15.738], [6.259, 0.6, 20.976], [7.524, 2.291, 22.811], [3.747, 5.789, 24.199], [3.748, 9.288, 24.198], [6.412, 4.041, 23.099], [1.03, 7.561, 20.968], [9.972, 6.081, 20.466], [10.313, 9.272, 20.508], [2.274, 9.29, 22.81], [3.325, 2.464, 18.86], [8.986, 7.796, 20.316], [5.81, 5.432, 18.63], [8.28, 2.636, 20.212], [1.01, 5.127, 15.135], [0.538, 6.456, 18.791], [0.873, 2.108, 18.975], [9.982, 7.754, 16.072], [0.647, 6.39, 16.755], [1.161, 0.54, 23.099], [8.998, 2.29, 24.2], [10.293, 4.045, 24.568], [10.247, 2.297, 22.614], [3.232, 5.665, 18.901], [7.853, 7.54, 24.624], [1.162, 7.54, 23.096], [8.997, 9.29, 24.199], [2.602, 7.538, 24.622], [10.246, 9.299, 22.612], [10.246, 5.799, 22.613], [5.003, 9.242, 20.364], [3.514, 4.066, 20.835], [2.423, 7.201, 16.961], [2.389, 0.505, 18.868], [2.274, 5.788, 22.81], [2.351, 7.647, 19.134], [6.412, 7.54, 23.098], [1.134, 4.336, 17.478], [6.411, 0.539, 23.098], [9.14, 0.26, 19.8], [7.525, 5.789, 22.812], [10.293, 7.545, 24.569], [2.675, 0.543, 16.976], [3.747, 2.289, 24.2], [4.997, 2.296, 22.616], [5.042, 4.044, 24.571], [5.043, 0.541, 24.57], [4.996, 5.798, 22.614], [3.728, 0.513, 20.512], [8.935, 2.641, 15.687], [6.143, 4.096, 20.897], [4.785, 1.842, 16.236], [1.033, 9.329, 18.89], [8.902, 0.572, 15.089], [7.694, 7.509, 17.982], [9.792, 5.975, 13.446], [7.013, 5.856, 13.691], [0.822, 10.023, 15.582], [8.179, 9.612, 13.394], [3.134, 3.816, 15.867], [4.355, 5.626, 16.833], [2.892, 3.78, 12.849], [8.638, 5.253, 19.274], [6.107, 6.752, 16.026], [7.873, 2.361, 17.644]]}, "structure_after_r2SCAN": {"cell_angstrom": [10.5, 10.5, 30.0], "elements": "O Si O Si O O O Si Si Si Si O O O O O O O Si O O O O O O O O Si Si O O O Si Si Si Si O O O O O Si O Si Si O O Si O O O Si Si Si O O Si O O O O O O O O O O Si Si O O Si O O O Hf Hf O O O O Hf Hf O O Hf O O O Hf Hf O Hf O O O O O O Hf Hf Hf O Hf Hf O O O O O O O O O Hf Hf Hf O O O O Hf Hf O O O Hf O O Hf O Hf Hf O Hf O O O O Hf O O O O O Y O Ba O O Ba Ba O Ba Ba O Y Ba O O O", "tags": "00011100100010000111001100100010110000110000111000011111110011111011111012211122112222122111112111222211121111111112222122222211112121212212222211111111111111111", "positions_angstrom": [[5.39, 8.342, 6.007], [2.246, 3.444, 6.091], [2.34, 6.485, 8.075], [1.709, 8.898, 11.892], [9.106, 5.473, 10.751], [5.469, 10.378, 11.89], [1.194, 2.421, 5.373], [0.856, 8.887, 6.589], [7.699, 4.89, 10.238], [4.861, 2.137, 6.705], [2.404, 6.354, 6.446], [0.125, 1.775, 7.698], [9.127, 0.221, 10.547], [1.341, 10.381, 6.152], [5.27, 7.155, 8.323], [6.27, 3.005, 6.717], [5.158, 4.375, 8.566], [5.017, 2.363, 10.905], [0.067, 0.978, 10.928], [8.611, 5.226, 15.71], [3.773, 2.955, 5.798], [7.704, 4.504, 8.601], [8.606, 3.514, 13.549], [4.653, 5.557, 12.675], [3.962, 6.274, 6.077], [1.108, 8.76, 8.187], [2.027, 8.124, 10.484], [6.443, 4.4, 7.57], [5.823, 9.786, 6.621], [7.312, 9.922, 6.032], [6.801, 1.352, 9.364], [1.628, 7.661, 5.851], [7.123, 5.529, 15.146], [6.013, 6.273, 12.417], [0.986, 2.712, 8.678], [5.941, 8.342, 9.178], [6.418, 5.698, 6.578], [5.719, 9.681, 8.249], [1.028, 10.408, 11.66], [0.694, 8.276, 12.937], [4.353, 1.982, 8.257], [0.433, 1.247, 6.195], [5.031, 0.62, 6.147], [8.786, 10.09, 6.584], [8.37, 2.689, 12.234], [4.792, 8.409, 10.326], [3.262, 9.066, 12.457], [1.553, 7.498, 9.088], [9.752, 8.802, 6.321], [9.444, 0.815, 5.733], [1.853, 4.984, 5.756], [1.792, 3.898, 15.747], [0.15, 5.231, 10.255], [4.768, 8.922, 11.849], [9.884, 2.126, 11.854], [0.983, 2.624, 15.218], [5.591, 1.46, 12.229], [4.757, 1.922, 13.468], [0.121, 3.906, 9.326], [8.699, 10.322, 8.2], [7.308, 8.976, 9.901], [6.625, 5.958, 10.865], [5.829, 7.932, 12.605], [0.265, 6.59, 9.388], [1.176, 1.69, 9.942], [2.088, 3.343, 7.69], [1.102, 5.095, 11.5], [7.849, 0.032, 9.518], [5.471, 2.433, 9.355], [7.627, 3.461, 10.993], [7.244, 1.492, 12.425], [5.295, 6.881, 6.721], [3.941, 9.321, 18.533], [8.218, 0.67, 24.309], [7.89, 9.42, 22.495], [5.131, 5.911, 20.164], [7.652, 1.004, 18.927], [6.142, 2.41, 18.66], [10.659, 0.675, 24.258], [5.362, 9.426, 22.299], [4.02, 7.635, 20.339], [4.954, 2.462, 20.258], [1.528, 4.17, 22.784], [2.967, 4.168, 24.31], [5.408, 7.674, 24.257], [9.364, 5.92, 23.884], [0.953, 4.199, 20.486], [8.218, 4.17, 24.313], [2.641, 2.42, 22.496], [10.474, 2.206, 20.2], [7.533, 4.03, 18.718], [6.467, 7.62, 20.566], [2.393, 4.033, 19.004], [1.272, 0.631, 20.712], [2.968, 0.669, 24.31], [6.702, 9.808, 18.487], [6.088, 4.352, 15.542], [6.61, 0.714, 20.668], [7.89, 2.421, 22.497], [4.113, 5.919, 23.885], [4.114, 9.418, 23.884], [6.778, 4.171, 22.785], [1.38, 7.701, 20.654], [10.303, 6.201, 20.177], [10.638, 9.397, 20.204], [2.64, 9.42, 22.496], [3.648, 2.568, 18.584], [9.328, 7.916, 20.04], [6.117, 5.55, 18.34], [8.613, 2.753, 19.904], [1.306, 5.235, 14.877], [0.861, 6.573, 18.513], [1.186, 2.244, 18.671], [10.197, 7.818, 15.858], [0.941, 6.505, 16.5], [1.527, 0.67, 22.785], [9.364, 2.42, 23.886], [10.659, 4.175, 24.254], [10.613, 2.427, 22.3], [3.528, 5.788, 18.595], [8.219, 7.67, 24.31], [1.528, 7.67, 22.782], [9.363, 9.42, 23.885], [2.968, 7.668, 24.308], [10.612, 9.429, 22.298], [10.612, 5.929, 22.299], [5.345, 9.37, 20.064], [3.842, 4.194, 20.534], [2.697, 7.352, 16.658], [2.69, 0.617, 18.639], [2.64, 5.918, 22.496], [2.669, 7.769, 18.852], [6.778, 7.67, 22.784], [1.339, 4.444, 17.221], [6.777, 0.669, 22.784], [9.487, 0.388, 19.483], [7.891, 5.919, 22.498], [10.659, 7.675, 24.255], [2.933, 0.664, 16.74], [4.113, 2.419, 23.886], [5.363, 2.426, 22.302], [5.408, 4.174, 24.257], [5.409, 0.671, 24.256], [5.362, 5.928, 22.3], [4.073, 0.638, 20.243], [9.257, 2.678, 15.486], [6.487, 4.219, 20.588], [5.05, 1.952, 16.103], [1.332, 9.441, 18.563], [9.199, 0.628, 14.886], [7.969, 7.602, 17.755], [9.93, 6.018, 13.362], [7.214, 5.926, 13.489], [1.143, 10.069, 15.412], [8.41, 9.57, 13.33], [3.403, 3.941, 15.687], [4.615, 5.765, 16.547], [3.011, 3.832, 12.732], [8.96, 5.367, 19.012], [6.382, 6.863, 15.773], [8.197, 2.454, 17.374]]}, "run_times": ["melt and quench of 2 cells with the learned potential PET-MAD, 64 runs (161 atoms): 1,936 to 6,638 s each on 4 vCPUs (AMD EPYC, Intel Xeon).", "r²SCAN relaxation, 128 runs (161 atoms): 107 to 960 s each on 16 vCPUs (AMD EPYC, Intel Xeon).", "HSE06 single point, 4 runs (161 atoms): 423 to 945 s each on 16 vCPUs (AMD EPYC, Intel Xeon)."]}